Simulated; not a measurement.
{"material": "amorphous Si₇₀Al₂₀Ca₁₀ oxynitride with 42% N", "family": "silicate glasses and oxynitrides", "design": {"base": "Si", "second": "Ca", "second_percent": 10, "third": "Al", "third_percent": 20, "fourth": null, "fourth_percent": 0, "nitrogen": 42}, "nominal_atomic_percent": {"Al": 8.04, "Ca": 4.02, "N": 25.12, "O": 34.68, "Si": 28.14}, "method": "One cell of this glass, which learned potentials quenched from the melt and DFT then relaxed. One cell's values scatter about the glass's. Springs kept the hot anions from pairing. So fast a quench leaves more disorder than a real glass has, and the composition may really crystallise or unmix. VASP then calculated the cells in r²SCAN+rVV10 at one k-point, without spin. A cell counts as relaxed if no force is over 0.15 eV/Å. A learned potential proposes how the ions follow a strain or a field, and directions in which it slides are pinned. That can leave one cell's modulus a fifth too high. The moduli are Voigt's averages, an upper bound. Neighbours are counted within 1.32 times the cation's usual distance to its three nearest anions, and their means are over the cations. The mean bond length averages each kind of bond's median. The formation energy is from the elements' crystals and molecules, whose runs had their own cutoff and k-meshes, with no correction. The electrons' responses are plain r²SCAN's. The spectrum is of independent electrons on a finer mesh, with the empty bands raised by HSE06's shift. Tauc's line is fitted where α is 30,000 to 200,000 per cm, and no gap is given where it ends well below the cells' lowest transitions. The index is at 633 nm, from ε∞ in a finite field, with that spectrum's dispersion.", "check_against_measurements": {"summary": "Against measurements on dense films and bulk glasses of oxides and oxynitrides, this method's mean error, and its root-mean-square error in a change, were: density 1% low and 5% (45 cases); Young's modulus 18% low and 21% (29 cases); index 1% high and 3% (34 cases); dielectric constant κ 3% low and 37% (76 cases); Tauc gap 13% low and 23% (31 cases, and 1 with no value). Over amorphous materials of all sorts, they were 1% high and 2% for 50 bond lengths, and 1% high and 13% for 53 coordination numbers. No formation energy or thermal conductivity was compared.", "properties": {"density": {"bar": "met", "least_change_taken_as_resolved": "12%"}, "Young's modulus": {"bar": "missed, with an error in a change of 21% (23% among films), against a bar of 11% and 64% for predicting no change", "least_change_taken_as_resolved": "26%"}, "refractive index": {"bar": "missed, with an error in a change of 4.1% among films, against a bar of 3.5% and 19% for predicting no change", "least_change_taken_as_resolved": "7%"}, "dielectric constant κ": {"bar": "missed, with an error in a change of 37% (45% among films), against a bar of 15% and 90% for predicting no change", "least_change_taken_as_resolved": "45%"}, "Tauc gap": {"bar": "missed, with an error in a change of 23%, against a bar of 9% and 39% for predicting no change", "least_change_taken_as_resolved": "26%"}, "mean bond length": {"bar": "missed, with an error in a change of 2.7% among films, against a bar of 2% and 22% for predicting no change", "least_change_taken_as_resolved": "4%"}, "mean coordination number": {"bar": "missed, with an error in a change of 13% (15% among films), against a bar of 10% and 69% for predicting no change", "least_change_taken_as_resolved": "17%"}}}, "atoms_in_the_cell": {"Al": 8, "Ca": 4, "N": 26, "O": 35, "Si": 29}, "density_g_per_cm3": 2.865, "youngs_modulus_gpa": 133.532, "mean_coordination": 4.268, "mean_bond_length_angstrom": 1.822, "formation_energy_ev_per_atom": -2.178, "static_dielectric_constant": 8.569, "refractive_index": 1.783, "tauc_gap_ev": 5.295, "bulk_modulus_gpa": 72.935, "shear_modulus_gpa": 55.877, "electronic_dielectric_constant": 3.112, "hse06_gap_between_levels_at_gamma_ev": 4.525, "failures": [], "structure_from_the_learned_potential": {"cubic_cell_side_angstrom": 10.7, "positions_angstrom": {"Al": [[9.754, 7.383, 3.645], [9.79, 2.282, 9.988], [5.954, 2.455, 7.471], [1.091, 8.463, 9.177], [0.474, 1.876, 4.996], [4.849, 4.775, 10.65], [2.38, 2.24, 10.624], [9.566, 3.921, 7.874]], "Ca": [[4.437, 10.694, 9.19], [2.026, 5.851, 7.521], [5.49, 3.627, 4.863], [10.332, 4.254, 2.18]], "N": [[7.644, 0.468, 3.501], [9.862, 9.786, 5.547], [9.904, 5.426, 4.107], [4.078, 3.001, 0.09], [3.567, 6.203, 10.438], [8.586, 6.713, 9.956], [1.628, 1.692, 6.454], [9.979, 7.348, 1.686], [8.685, 5.497, 7.752], [0.454, 4.189, 6.853], [9.306, 1.89, 5.155], [8.213, 5.302, 1.22], [2.753, 8.362, 8.44], [8.806, 8.247, 7.531], [0.776, 8.308, 3.565], [5.123, 8.559, 9.857], [1.776, 8.366, 0.557], [1.63, 6.085, 5.17], [0.501, 10.31, 1.409], [6.532, 6.79, 6.782], [8.54, 0.342, 7.552], [2.17, 1.844, 2.039], [7.731, 3.291, 3.111], [5.014, 1.522, 2.553], [3.189, 10.105, 2.313], [5.527, 4.352, 1.768]], "O": [[7.116, 5.84, 3.457], [4.306, 8.194, 6.294], [3.379, 7.964, 4.036], [0.929, 0.385, 4.069], [3.48, 1.124, 4.583], [8.83, 8.859, 3.332], [4.29, 2.337, 6.805], [0.25, 6.97, 8.687], [8.189, 2.889, 7.561], [8.483, 1.253, 10.23], [9.213, 3.968, 9.834], [2.15, 2.987, 8.945], [6.69, 1.778, 5.982], [4.297, 7.78, 1.717], [6.254, 1.245, 8.745], [4.48, 5.529, 5.471], [6.468, 4.832, 9.915], [9.93, 1.902, 2.577], [10.481, 2.326, 8.398], [0.455, 2.208, 0.397], [7.561, 4.559, 5.611], [7.437, 9.694, 9.643], [6.151, 10.339, 1.059], [2.578, 0.381, 10.405], [7.254, 9.271, 5.53], [1.765, 9.178, 5.919], [7.241, 8.006, 1.08], [8.54, 7.074, 5.145], [4.291, 6.324, 8.023], [2.187, 6.327, 2.34], [3.621, 10.581, 7.018], [0.878, 3.446, 4.247], [0.148, 9.711, 8.387], [5.971, 4.199, 7.473], [5.472, 9.606, 3.45]], "Si": [[9.617, 9.741, 7.306], [2.973, 7.058, 1.073], [6.46, 9.019, 0.067], [1.182, 2.765, 7.662], [7.682, 7.912, 6.31], [8.527, 7.022, 0.908], [6.185, 0.145, 2.623], [0.557, 1.267, 1.871], [0.684, 9.64, 4.78], [0.547, 4.793, 5.134], [4.941, 2.821, 1.488], [8.03, 5.093, 10.201], [8.275, 5.525, 4.56], [3.069, 9.037, 6.883], [8.376, 9.864, 4.475], [7.159, 5.208, 7.096], [3.241, 1.287, 6.198], [0.381, 8.616, 1.8], [2.055, 7.032, 3.886], [3.333, 1.003, 2.955], [9.3, 6.919, 8.46], [4.152, 8.837, 2.93], [4.07, 7.431, 9.249], [2.173, 10.082, 0.932], [8.253, 1.679, 6.469], [8.545, 1.948, 3.597], [7.118, 4.618, 2.335], [7.697, 0.481, 9.057], [4.867, 6.663, 6.488]]}}, "structure_relaxed_by_dft": {"cubic_cell_side_angstrom": 10.702, "positions_angstrom": {"Al": [[9.757, 7.387, 3.654], [9.804, 2.296, 9.998], [5.953, 2.451, 7.478], [1.087, 8.465, 9.188], [0.477, 1.877, 4.99], [4.852, 4.767, 10.641], [2.382, 2.24, 10.615], [9.573, 3.925, 7.889]], "Ca": [[4.451, 10.692, 9.201], [2.03, 5.855, 7.52], [5.47, 3.644, 4.899], [10.304, 4.247, 2.171]], "N": [[7.647, 0.468, 3.496], [9.858, 9.787, 5.55], [9.91, 5.435, 4.1], [4.075, 3.001, 0.082], [3.562, 6.196, 10.438], [8.594, 6.731, 9.967], [1.629, 1.699, 6.45], [9.982, 7.354, 1.692], [8.678, 5.498, 7.776], [0.449, 4.196, 6.843], [9.313, 1.886, 5.154], [8.196, 5.316, 1.213], [2.749, 8.352, 8.451], [8.804, 8.249, 7.528], [0.782, 8.318, 3.571], [5.135, 8.557, 9.847], [1.778, 8.361, 0.56], [1.633, 6.083, 5.17], [0.506, 10.313, 1.402], [6.531, 6.784, 6.772], [8.547, 0.35, 7.563], [2.178, 1.838, 2.05], [7.759, 3.302, 3.101], [5.013, 1.517, 2.555], [3.193, 10.099, 2.311], [5.524, 4.348, 1.764]], "O": [[7.114, 5.838, 3.458], [4.298, 8.195, 6.305], [3.385, 7.966, 4.039], [0.926, 0.383, 4.075], [3.485, 1.085, 4.594], [8.838, 8.862, 3.335], [4.292, 2.33, 6.808], [0.249, 6.973, 8.687], [8.193, 2.901, 7.563], [8.493, 1.268, 10.242], [9.224, 3.98, 9.843], [2.147, 3.001, 8.943], [6.697, 1.782, 5.987], [4.304, 7.772, 1.716], [6.26, 1.248, 8.756], [4.466, 5.539, 5.461], [6.466, 4.844, 9.894], [9.938, 1.897, 2.58], [10.487, 2.339, 8.401], [0.47, 2.213, 0.4], [7.572, 4.557, 5.612], [7.463, 9.7, 9.657], [6.138, 10.354, 1.042], [2.589, 0.378, 10.404], [7.249, 9.27, 5.526], [1.762, 9.178, 5.927], [7.244, 8.024, 1.094], [8.55, 7.07, 5.149], [4.292, 6.32, 8.02], [2.188, 6.327, 2.345], [3.613, 10.58, 7.036], [0.874, 3.447, 4.242], [0.146, 9.713, 8.395], [5.958, 4.194, 7.446], [5.484, 9.599, 3.438]], "Si": [[9.617, 9.744, 7.308], [2.978, 7.053, 1.073], [6.467, 9.023, 0.065], [1.183, 2.777, 7.655], [7.682, 7.912, 6.306], [8.527, 7.032, 0.916], [6.185, 0.147, 2.617], [0.566, 1.267, 1.875], [0.68, 9.639, 4.787], [0.547, 4.799, 5.127], [4.914, 2.823, 1.496], [8.029, 5.111, 10.191], [8.279, 5.518, 4.552], [3.058, 9.035, 6.898], [8.374, 9.869, 4.474], [7.162, 5.203, 7.099], [3.24, 1.278, 6.204], [0.379, 8.621, 1.801], [2.06, 7.038, 3.889], [3.336, 0.99, 2.964], [9.297, 6.929, 8.468], [4.158, 8.834, 2.928], [4.073, 7.425, 9.253], [2.181, 10.081, 0.929], [8.263, 1.684, 6.473], [8.551, 1.946, 3.597], [7.11, 4.619, 2.328], [7.708, 0.488, 9.069], [4.869, 6.666, 6.486]]}}, "run_times": ["melt and quench on the learned potential PET-MAD-S 1.6 (with VASP's single points, to correct its pressure), 6 runs (97 to 102 atoms): 2,537 to 7,152 s each on 4 vCPUs (AMD EPYC, Intel Xeon).", "r²SCAN+rVV10 relaxation in VASP, 6 runs (97 to 102 atoms): 349 to 483 s each on 16 vCPUs (AMD EPYC).", "r²SCAN response to a field in VASP, 4 runs (97 to 102 atoms): 695 to 1,703 s each on 16 vCPUs (AMD EPYC, Intel Xeon).", "r²SCAN+rVV10 force constants in VASP, 4 runs (97 to 102 atoms): 435 to 703 s each on 16 vCPUs (AMD EPYC, Intel Xeon).", "r²SCAN+rVV10 elastic constants in VASP, 6 runs (97 to 102 atoms): 595 to 1,030 s each on 16 vCPUs (AMD EPYC, Intel Xeon).", "HSE06 levels in VASP, 4 runs (97 to 102 atoms): 101 to 193 s each on 16 vCPUs (AMD EPYC, Intel Xeon).", "r²SCAN optical spectrum in VASP, 4 runs (97 to 102 atoms): 347 to 599 s each on 16 vCPUs (AMD EPYC, Intel Xeon)."]}